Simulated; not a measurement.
{"formula": "SrAu4Bi", "space_group": "F-43m", "property": "plasma frequency and Fermi velocity", "method": {"name": "r²SCAN", "program": "The DFT code and BoltzTraP2 26.3.1", "known_error": "In our tests on 28 metals, its plasma frequencies missed the measured ones by 13% in the median and were mostly too high, most of all in the magnets Fe and FeSn, at 1.7 and 2.6 times the measured."}, "notes": ["BoltzTraP2 interpolated the bands from 72 irreducible k-points. The sums over the Fermi surface are at 300 K, without spin–orbit coupling. The plasma frequency is Drude's, unscreened. All electrons are taken to have one mean free path λ, which isn't calculated. Correlations that make electrons heavier are left out."], "values": {"plasma_frequency_eV": 3.78, "rms_fermi_velocity_1e5_m_per_s": 6.07, "resistivity_times_mean_free_path_1e-16_ohm_m2": 21.6}, "structure": {"cell": {"a": 8.089}, "sites": [["Sr", "4a", 0, 0, 0], ["Au", "16e", 0.6253, 0.6253, 0.6253], ["Bi", "4c", 0.25, 0.25, 0.25]], "relaxed_in": "r²SCAN", "starting_structure": "a calculated one, made by putting other elements into a structure from the Materials Project or the Crystallography Open Database and relaxing it with the learned potential PET-OMat"}, "ground_state": {"method": "r²SCAN", "program": "dft", "energy_above_hull_meV_per_atom": 28, "magnetic_order": "none"}, "notes_on_the_results": {"notes": ["On their own k-mesh, these sums have 0.33 states per eV and atom at the Fermi level.", "The remaining notes are on the crystal's structure and ground state.", "Spin–orbit coupling takes the ground state's density of states at the Fermi level from 0.35 to 0.48 per eV per atom."]}, "run_times": {"this_property": ["r²SCAN single point with band energies, 2 runs (6 atoms, 7×7×7 k-mesh): 17 s (bands at 29 k-points) and 26 s (bands at 72 k-points) on 4 vCPUs (AMD EPYC).", "r²SCAN single point with band energies (6 atoms, 7×7×7 k-mesh, bands at 320 k-points): 16 s on 16 vCPUs (AMD EPYC).", "BoltzTraP2, band interpolation and Boltzmann transport, 2 runs (6 atoms, 2 bands): 4 s (29 irreducible k-points) and 4 s (72 irreducible k-points) on 4 vCPUs (Intel Xeon).", "Together these used 7.7 vCPU-minutes."]}}